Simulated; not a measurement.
{"material": "amorphous SiO₂/largely crystalline HfO₂ with an oxide layer of Ge, at 3.6×10¹⁴ cations/cm²", "family": "thinner and thicker dipole layers between amorphous silica and largely crystalline hafnia", "design": {"dopant": "Ge", "codopant": null, "share": 50, "cations": 4}, "added_cations_1e14_per_cm2": {"Ge": 3.63}, "method": "Learned potentials made this structure. NEP89 quenched the two films, and PET-MAD relaxed them, and then, with every mass set to 25 u, melted the middle of the stack at 5000 K, held it at 3200 K for 4.5 ps, cooled it to 1400 K in 9 ps and then to 100 K, and relaxed it. r²SCAN at 500 eV (PAW, Γ point, dipole correction) then relaxed it for up to 12 steps, towards 0.12 eV/Å. Atoms tagged 0 stayed where the potentials put them, and those tagged 2 moved as one body. The undoped stacks' and crystalline oxides' values were calculated beforehand in the DFT code, with the same PAW files. A threshold shift is the vacuum step of a blank, which is the same stack with a layer of HfO₂, less this stack's. The blank's layer has as many cations as this one. What HSE06 adds to the blank is taken from a blank with eight. No cell was tested for whether bonds still join the silica to the hafnia.", "check_against_measurements": "At this dose the method failed its check. With La, Al and Y, mean shifts from the blank were 0.165 V off, where predicting no shift gives 0.166, though the three came out in the measured order. From the stack with no layer, which wasn't the check's zero, they were 0.05 V off. The measured values were interpolated or scaled from other doses, and the other elements and quantities are unchecked at this one. No measured shift was compared for Ge.", "limits": "There is no silicon channel, gate metal or fixed charge, and the layer was put at the interface by hand. The potentials have no explicit long-range electrostatics. PET-MAD's energies favour large dipoles more than r²SCAN's do, so it probably exaggerates differences between layers. The slab's free faces can set its gap. The melt's height is fixed by an assumed volume for each oxide, which the added thickness mostly repeats.", "note": "This is one small glass. Its step scatters from glass to glass by 0.6 to 1.2 V, depending on the layer, so only the mean of many is a prediction. A state's shares are as the DFT code divides it among the atoms, and another division would give other shares.", "zero_of_the_shifts": "The blank only adds HfO₂ to HfO₂, which should shift nothing, yet its vacuum step lies 0.21 ± 0.05 V from that of the stack with no layer, for an unknown cause. So the zero of these shifts is unsure by about that much, and those from the blank were mostly more negative than the measured ones.", "threshold_shift_of_all_cells_V": {"mean": 0.013, "standard_error": 0.075, "cells": 125, "mean_from_the_stack_with_no_layer": 0.232}, "r2SCAN": {"vacuum_step_hafnia_less_silica_eV": -1.091, "slab_gap_eV": 3.888, "highest_filled_state_shares": {"O": 0.95, "Si": 0.0, "Hf": 0.05, "Ge": 0.0}, "lowest_empty_state_shares": {"O": 0.53, "Si": 0.03, "Hf": 0.19, "Ge": 0.25}, "threshold_shift_V": -0.32, "largest_force_left_eV_per_angstrom": 0.182, "dopants": {"Ge": {"effective_coordination_number": 3.93, "oxygen_bond_angstrom": 1.761, "share_of_its_oxygens_on_Si": 0.27, "share_of_its_oxygens_on_Hf": 0.8}}, "Si_O_Si_bridges": 42, "oxygens_on_one_Si": 12, "O_O_bonds": 0}, "structure_from_the_learned_potentials": {"cell_angstrom": [10.5, 10.5, 28.0], "elements": "O Si O Si O O Si Si O Si O Si O O O O Si O O O O Si Si O O O Si O O O O O Si O O O O Si O O O O Si O O Si Si Si O O O Si O O Si O O O O O O Si Si O O O O O Si Si Si Si O Hf O O Hf O O O Hf Hf O O O Hf O Hf O Hf O O Hf O O O O Hf O O O O O Hf Hf O O Hf Hf O O Hf Hf O Hf O O Hf O O O O O O O O Hf O Hf O Hf O O O O O O Hf O O O Hf Hf Hf O O O O Ge O O Ge O O Ge Ge", "tags": "001110000111110001010111100110010101011101101011111100110110000000000011112222222112121111212222121111112121222222222121111222211122121211112111111111111111", "positions_angstrom": [[10.264, 2.8, 5.461], [2.263, 7.018, 7.005], [4.313, 5.464, 12.272], [7.172, 0.147, 12.399], [3.944, 7.637, 10.833], [3.798, 2.827, 8.25], [10.419, 5.594, 7.501], [8.931, 3.667, 5.969], [3.517, 6.931, 6.002], [4.862, 6.964, 11.981], [5.912, 2.152, 9.672], [4.274, 2.428, 9.719], [3.499, 7.846, 16.014], [6.532, 1.158, 13.51], [2.628, 7.058, 8.586], [5.298, 7.05, 7.826], [6.586, 6.3, 8.418], [1.146, 1.832, 14.347], [7.691, 7.498, 8.483], [8.843, 6.606, 10.644], [1.378, 5.684, 6.822], [7.946, 4.182, 17.663], [7.072, 1.933, 14.862], [9.237, 2.344, 9.932], [0.425, 0.436, 10.867], [4.754, 1.205, 6.309], [3.985, 2.627, 6.646], [6.332, 10.374, 11.015], [7.462, 0.142, 18.962], [5.816, 10.239, 8.279], [1.142, 0.468, 6.091], [5.727, 2.776, 15.413], [9.658, 3.0, 8.531], [2.161, 3.958, 12.849], [2.437, 2.69, 6.097], [0.242, 4.098, 14.668], [10.167, 6.987, 8.277], [7.455, 5.92, 11.161], [3.623, 3.448, 10.768], [0.602, 8.365, 15.654], [7.506, 3.908, 5.183], [1.44, 8.383, 10.578], [5.608, 0.512, 9.728], [3.308, 9.922, 7.401], [8.578, 0.81, 11.967], [5.055, 7.336, 6.239], [0.512, 9.584, 9.962], [9.061, 7.535, 9.332], [6.596, 5.482, 9.831], [10.449, 2.692, 12.21], [9.493, 9.007, 9.817], [3.036, 4.657, 11.665], [1.452, 8.335, 6.497], [1.031, 9.946, 8.497], [2.504, 7.216, 10.181], [3.988, 0.818, 10.004], [5.306, 8.948, 6.015], [2.16, 5.736, 10.812], [5.229, 5.277, 16.965], [5.923, 6.235, 5.373], [10.247, 4.506, 8.683], [1.723, 9.815, 7.076], [6.281, 4.722, 5.944], [6.855, 5.044, 7.434], [4.933, 3.802, 6.016], [8.547, 2.899, 7.352], [9.44, 5.187, 6.279], [0.447, 2.175, 7.946], [0.943, 2.064, 6.376], [4.836, 10.209, 6.973], [0.891, 3.159, 13.423], [9.79, 1.555, 11.238], [5.787, 9.112, 15.565], [0.487, 9.409, 17.638], [0.644, 6.437, 22.753], [0.639, 8.879, 22.815], [9.393, 2.491, 22.392], [2.39, 6.486, 20.795], [4.139, 6.436, 22.752], [2.391, 1.239, 20.811], [2.39, 7.732, 22.384], [0.972, 5.97, 15.43], [2.788, 9.624, 13.971], [9.39, 9.211, 21.002], [1.383, 2.445, 17.345], [5.892, 2.491, 22.392], [3.914, 7.612, 18.583], [1.118, 10.332, 14.617], [9.142, 8.644, 17.952], [2.404, 6.133, 18.622], [5.887, 6.49, 20.794], [4.177, 2.512, 17.89], [0.643, 5.074, 21.276], [2.39, 3.957, 20.995], [7.641, 8.879, 22.817], [0.641, 3.636, 22.811], [4.149, 0.125, 19.174], [9.39, 7.735, 22.385], [8.28, 2.983, 14.516], [4.088, 5.148, 19.24], [6.272, 8.165, 17.887], [10.229, 9.514, 13.5], [7.714, 4.848, 16.247], [9.713, 6.69, 18.602], [4.141, 10.326, 21.293], [0.812, 0.158, 19.122], [9.393, 6.487, 20.798], [10.32, 2.424, 16.25], [7.642, 10.327, 21.295], [5.892, 3.962, 20.998], [7.642, 1.194, 22.77], [2.391, 2.489, 22.393], [0.641, 10.326, 21.293], [9.394, 3.957, 20.993], [7.644, 5.073, 21.274], [0.644, 1.192, 22.769], [4.139, 8.877, 22.813], [7.432, 9.704, 17.05], [4.142, 1.191, 22.768], [7.795, 4.861, 12.305], [10.0, 6.077, 16.795], [2.226, 5.428, 16.777], [9.698, 6.544, 14.088], [5.892, 9.215, 21.005], [7.644, 3.636, 22.807], [5.891, 1.243, 20.811], [5.89, 7.733, 22.384], [0.613, 5.3, 19.198], [5.872, 1.325, 18.776], [9.236, 3.235, 17.668], [4.14, 5.073, 21.276], [2.39, 9.212, 21.002], [5.607, 0.248, 17.175], [9.392, 1.238, 20.812], [1.042, 7.723, 18.521], [7.639, 6.439, 22.748], [2.492, 10.225, 17.119], [2.452, 1.258, 18.547], [7.799, 5.398, 18.835], [6.658, 3.165, 18.025], [4.14, 3.634, 22.809], [8.191, 5.088, 14.288], [4.351, 9.126, 17.256], [5.593, 6.432, 18.6], [2.12, 6.741, 13.923], [8.192, 8.531, 15.413], [6.827, 6.497, 14.316], [4.763, 7.855, 13.375], [5.212, 3.56, 16.895], [10.416, 0.393, 16.242], [6.424, 7.076, 11.687], [3.248, 7.983, 14.33], [7.33, 9.176, 13.065], [7.769, 0.928, 15.936], [6.582, 8.203, 14.337], [9.654, 8.235, 14.539]]}, "structure_after_r2SCAN": {"cell_angstrom": [10.5, 10.5, 28.0], "elements": "O Si O Si O O Si Si O Si O Si O O O O Si O O O O Si Si O O O Si O O O O O Si O O O O Si O O O O Si O O Si Si Si O O O Si O O Si O O O O O O Si Si O O O O O Si Si Si Si O Hf O O Hf O O O Hf Hf O O O Hf O Hf O Hf O O Hf O O O O Hf O O O O O Hf Hf O O Hf Hf O O Hf Hf O Hf O O Hf O O O O O O O O Hf O Hf O Hf O O O O O O Hf O O O Hf Hf Hf O O O O Ge O O Ge O O Ge Ge", "tags": "001110000111110001010111100110010101011101101011111100110110000000000011112222222112121111212222121111112121222222222121111222211122121211112111111111111111", "positions_angstrom": [[10.264, 2.8, 5.461], [2.263, 7.018, 7.005], [4.344, 5.503, 12.264], [7.212, 0.219, 12.345], [3.962, 7.65, 10.789], [3.798, 2.827, 8.25], [10.419, 5.594, 7.501], [8.931, 3.667, 5.969], [3.517, 6.931, 6.002], [4.887, 6.999, 11.941], [5.919, 2.186, 9.637], [4.284, 2.455, 9.722], [3.438, 8.018, 15.834], [6.558, 1.209, 13.472], [2.628, 7.058, 8.586], [5.298, 7.05, 7.826], [6.586, 6.3, 8.418], [0.961, 2.032, 14.374], [7.691, 7.498, 8.483], [8.855, 6.584, 10.622], [1.378, 5.684, 6.822], [7.775, 4.262, 17.547], [7.039, 2.08, 14.77], [9.206, 2.33, 9.903], [0.434, 0.462, 10.827], [4.754, 1.205, 6.309], [3.985, 2.627, 6.646], [6.373, 10.434, 10.977], [7.314, 0.293, 18.806], [5.816, 10.239, 8.279], [1.142, 0.468, 6.091], [5.68, 2.904, 15.242], [9.658, 3.0, 8.531], [2.191, 3.998, 12.864], [2.437, 2.69, 6.097], [0.069, 4.401, 14.381], [10.167, 6.987, 8.277], [7.463, 5.928, 11.153], [3.651, 3.483, 10.769], [0.601, 8.447, 15.567], [7.506, 3.908, 5.183], [1.448, 8.395, 10.578], [5.619, 0.549, 9.705], [3.308, 9.922, 7.401], [8.613, 0.895, 11.968], [5.055, 7.336, 6.239], [0.515, 9.589, 9.962], [9.064, 7.535, 9.329], [6.591, 5.482, 9.832], [10.498, 2.778, 12.089], [9.5, 9.003, 9.825], [3.062, 4.691, 11.672], [1.452, 8.335, 6.497], [1.031, 9.946, 8.497], [2.508, 7.228, 10.178], [4.009, 0.845, 10.016], [5.306, 8.948, 6.015], [2.174, 5.753, 10.814], [5.098, 5.43, 16.758], [5.923, 6.235, 5.373], [10.247, 4.506, 8.683], [1.723, 9.815, 7.076], [6.281, 4.722, 5.944], [6.855, 5.044, 7.434], [4.933, 3.802, 6.016], [8.547, 2.899, 7.352], [9.44, 5.187, 6.279], [0.447, 2.175, 7.946], [0.943, 2.064, 6.376], [4.836, 10.209, 6.973], [0.813, 3.316, 13.364], [9.825, 1.591, 11.204], [5.785, 9.238, 15.432], [0.313, 9.47, 17.521], [0.512, 6.583, 22.556], [0.507, 9.025, 22.618], [9.262, 2.637, 22.195], [2.258, 6.632, 20.597], [4.008, 6.582, 22.554], [2.259, 1.385, 20.613], [2.258, 7.878, 22.186], [0.918, 6.196, 15.225], [2.809, 9.814, 13.808], [9.258, 9.357, 20.804], [1.049, 2.465, 17.139], [5.761, 2.637, 22.195], [3.792, 7.737, 18.382], [1.286, 10.565, 14.746], [8.996, 8.706, 17.879], [2.285, 6.242, 18.431], [5.756, 6.636, 20.597], [3.996, 2.634, 17.609], [0.511, 5.22, 21.079], [2.259, 4.103, 20.798], [7.51, 9.025, 22.619], [0.51, 3.782, 22.614], [3.988, 0.25, 18.927], [9.259, 7.881, 22.188], [8.349, 3.043, 14.464], [3.978, 5.271, 19.041], [6.149, 8.324, 17.756], [10.38, 9.829, 13.523], [7.574, 4.85, 16.097], [9.591, 6.726, 18.384], [4.009, 10.472, 21.095], [0.734, 0.234, 18.945], [9.262, 6.633, 20.6], [9.831, 2.355, 16.082], [7.51, 10.473, 21.098], [5.761, 4.108, 20.8], [7.511, 1.34, 22.572], [2.26, 2.635, 22.196], [0.509, 10.472, 21.096], [9.263, 4.103, 20.796], [7.513, 5.219, 21.077], [0.513, 1.338, 22.572], [4.007, 9.023, 22.616], [7.35, 9.807, 16.946], [4.011, 1.337, 22.571], [7.795, 4.903, 12.333], [9.826, 6.173, 16.531], [2.116, 5.567, 16.584], [9.678, 6.838, 13.875], [5.76, 9.361, 20.808], [7.513, 3.782, 22.61], [5.76, 1.389, 20.613], [5.759, 7.879, 22.186], [0.498, 5.383, 18.988], [5.697, 1.452, 18.583], [9.039, 3.3, 17.625], [4.009, 5.219, 21.079], [2.258, 9.358, 20.805], [5.531, 0.392, 16.967], [9.26, 1.384, 20.614], [0.91, 7.784, 18.339], [7.508, 6.585, 22.55], [2.316, 10.42, 16.772], [2.244, 1.453, 18.279], [7.659, 5.516, 18.663], [6.441, 3.316, 17.901], [4.009, 3.78, 22.612], [8.314, 5.257, 14.258], [4.261, 9.276, 17.091], [5.46, 6.564, 18.413], [2.106, 6.916, 13.723], [8.221, 8.756, 15.311], [6.904, 6.624, 14.29], [4.793, 7.945, 13.292], [5.073, 3.712, 16.688], [10.181, 0.375, 16.15], [6.449, 7.11, 11.648], [3.227, 8.159, 14.139], [7.4, 9.238, 12.966], [7.78, 1.204, 15.949], [6.623, 8.309, 14.25], [9.683, 8.51, 14.391]]}, "run_times": ["melt and quench of 2 cells with the learned potential PET-MAD, 64 runs (156 atoms): 2,518 to 5,607 s each on 4 vCPUs (AMD EPYC, Intel Xeon).", "r²SCAN relaxation, 128 runs (156 atoms): 89 to 1,239 s each on 16 vCPUs (AMD EPYC, Intel Xeon).", "HSE06 single point, 3 runs (156 atoms): 444 to 1,556 s each on 16 vCPUs (AMD EPYC, Intel Xeon)."]}